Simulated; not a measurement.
{"formula": "MnGeTeO6", "space_group": "P312", "property": "piezoelectric response", "method": {"name": "r²SCAN+U (U = 1.7 eV on Mn), from the Berry phases and stresses of strained cells, the Born charges and the vibrations at Γ, at 0 K, with those charges from Berry phases, and with the electronic permittivity in HSE06, in its magnetic order and averaged over that order's domains", "program": "dft", "known_error": "In our tests of r²SCAN on three crystals like wurtzite, d₃₃ was 2 to 20% from the measured one, and a soft crystal's coefficients, or those whose electrons' and atoms' parts largely cancel, can be much further off; none of those tests was on a magnet."}, "notes": ["Perturbation theory here doesn't take r²SCAN with spin, so the electronic permittivity, on which k² and g rest in part, is HSE06's. In our tests HSE06's electronic permittivity was 5% below the measured one in MnO, and 7 to 25% below PBEsol+U's in four oxides.", "The coefficients are the independent ones of one structural domain, in Voigt's notation, with x along a and y in the plane of a and b. e is for a held strain, and d for a free crystal. Both change sign in the inverted crystal.", "The values leave out spin–orbit coupling.", "The remaining notes are on the crystal's structure and ground state.", "In our tests on oxides of divalent Mn or Ni, the gap in r²SCAN with a U was mostly too narrow, by up to 1.8 eV.", "r²SCAN+U can choose the wrong magnetic order, or give one to a crystal that really has none."], "caution": "Some of these results are doubtful; see the notes after them.", "values": {"largest_longitudinal_e_C_per_m2": 0.02, "largest_longitudinal_d_pC_per_N": 0.1, "largest_shear_d_pC_per_N": 1.5, "size_of_hydrostatic_d_pC_per_N": 0.0, "largest_longitudinal_g_mV_m_per_N": 1.4, "largest_thickness_coupling_k2_percent": 0.0, "largest_shear_thickness_coupling_k2_percent": 0.0, "largest_clamped_film_e31f_C_per_m2": 0.09, "largest_harvesting_figure_GPa": 0.08, "e_C_per_m2": {"e14": -0.07, "e22": -0.02}, "d_pC_per_N": {"d14": -1.5, "d22": -0.1}, "elastic_constants_GPa": {"C11": 318, "C12": 144, "C13": 69.3, "C33": 161, "C44": 46.2, "C15": -1.7}}, "structure": {"cell": {"a": 5.012, "c": 4.697}, "sites": [["Mn", "1a", 0, 0, 0], ["Ge", "1d", "1/3", "2/3", 0.5], ["Te", "1f", "2/3", "1/3", 0.5], ["O", "6l", 0.0045, 0.3655, 0.7235]], "relaxed_in": "r²SCAN+U (U = 1.7 eV on Mn)", "starting_structure": "a calculated one from the Open Quantum Materials Database"}, "ground_state": {"method": "r²SCAN+U", "program": "dft", "energy_above_hull_meV_per_atom": 0, "magnetic_order": "antiferromagnetic"}, "notes_on_the_results": {"notes": ["The longitudinal e is largest in size along the lattice's [1 −1 0], at −0.02 C/m². Of that, +0.03 comes from the electrons with the atoms held, and −0.05 from the atoms' shifts.", "A plate's most nearly longitudinal thickness vibration has a coupling k² of under 0.1%, however the plate is cut. A shear thickness vibration's k² is under 0.1% in any cut.", "In a film that its substrate holds in the plane, the transverse coefficient e₃₁,f, which is the charge on its faces for a stretch in the plane, is up to 0.09 C/m² in size, with the film's normal along the lattice's [1 −1 0]. With that normal, e₃₁,f is +0.09 C/m² for a stretch along (x, y, z) = (0.39, 0.67, −0.63), against −0.05 for one across that. Of the +0.09, +0.05 comes from the electrons with the atoms held, and +0.04 from the atoms' shifts. The harvesting figure e₃₁,f²/ε is up to 0.08 GPa, with the normal along the lattice's [1 −1 0], where the film's relative permittivity is 11.6.", "In size, the largest longitudinal d is 0.1 pC/N, along the lattice's [1 −1 0]. The largest voltage coefficient g of a plate with electrodes on its faces, which is d over the free crystal's permittivity, both along its normal, is 1.4 mV m/N, along the lattice's [1 −1 0]. The largest shear coefficient of any cut is 1.5 pC/N in size, with the field along (x, y, z) = (1.00, 0.00, 0.09), and the shear in the plane normal to the field. The crystal isn't polar, so an equal pressure on all sides gives no polarisation.", "No total e here reaches 0.1 C/m², and two programs' values can differ by 0.02 C/m², so e and the figures that follow from it are rough.", "For comparison, the crystal was relaxed again and calculated wholly in PBEsol, with a U of 3.9 eV on Mn. Its volume there is 0.6% larger. Its gap on the k-mesh is then 1.90 eV. That gives a largest longitudinal e of 0.01 C/m² and d of 0.1 pC/N. That relaxation, and any run in PBEsol with phonons or Berry phases, count in this record's times, but not in its values."]}, "run_times": {"this_property": ["r²SCAN+U finite-difference Γ-point phonons with their ground state (36 atoms, 36 k-points, spin-polarised): 73 min on 16 vCPUs (Intel Xeon).", "r²SCAN+U single point with Berry-phase polarisation, 64 runs (36 atoms, spin-polarised): from 43 s (5×5×5 k-mesh) to 4.5 min (4×4×4 k-mesh) on 16 vCPUs, summing to 2.4 h.", "HSE06 single point (36 atoms, 12 k-points, spin-polarised): 78 s on 16 vCPUs (AMD EPYC).", "HSE06 DFPT permittivity and Born charges with their ground state (36 atoms, 12 k-points, further k-points of its own for the field's response, spin-polarised): 12 min on 32 vCPUs (Intel Xeon).", "PBEsol+U single point, 2 runs (36 atoms, spin-polarised): 18 s (30 k-points) and 41 s (120 k-points) on 16 vCPUs (AMD EPYC).", "PBEsol+U relaxation (36 atoms, 30 k-points, spin-polarised, 6 steps): 28 s on 16 vCPUs (AMD EPYC).", "PBEsol+U single point with band energies, 3 runs (36 atoms, 120 k-points, spin-polarised): from 49 s (bands at 15 k-points) to 76 s (bands at 43 k-points) on 16 vCPUs, summing to 3.0 min.", "PBEsol+U DFPT Γ-point phonons, permittivity and Born charges with their ground state (36 atoms, 36 k-points, further k-points of its own for the field's response, spin-polarised): 8.1 min on 16 vCPUs (Intel Xeon).", "PBEsol+U single point with Berry-phase polarisation, 9 runs (36 atoms, 5×5×5 k-mesh, spin-polarised): 21 s to 2.4 min each on 16 vCPUs, summing to 11 min.", "Together these used 71 vCPU-hours."]}}